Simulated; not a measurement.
{"formula": "YZr2RhPt2Zn3", "space_group": "Amm2", "property": "Bader charges", "method": {"name": "r²SCAN, with Bader's analysis of the density", "program": "our DFT code", "known_error": "In our tests on over 100 crystals, our DFT code's and VASP's mean charges of an element differed by 0.01 e in the median, and by about 0.3 e at most, in perchlorates, where our DFT code's match a calculation with all the electrons."}, "notes": ["A Bader charge is not an oxidation state: in a salt it's usually smaller, and in an alloy it also counts how the atoms share the space.", "Our own script averages the atoms' charges, and gives any maximum of the density on a bond between two like atoms of a non-metal or metalloid to those atoms.", "Electrons between the atoms, as in an electride, count as an atom's unless the density has a maximum there.", "The values leave out spin–orbit coupling."], "values": {"mean_charges_e": {"Y": 1.71, "Zr": 1.72, "Rh": -1.22, "Pt": -1.9, "Zn": -0.04}, "mean_basin_volumes_Å3": {"Y": 14.3, "Zr": 14.2, "Rh": 21.0, "Pt": 25.6, "Zn": 15.3}}, "structure": {"cell": {"a": 3.613, "b": 12.433, "c": 7.154}, "sites": [["Y", "2a", 0, 0, 0], ["Zr", "4d", 0, 0.1989, 0.4017], ["Rh", "2a", 0, 0, 0.5945], ["Pt", "4e", 0.5, 0.1723, 0.1046], ["Zn", "2b", 0.5, 0, 0.3433], ["Zn", "4e", 0.5, 0.1289, 0.728]], "relaxed_in": "r²SCAN", "starting_structure": "a calculated one from the Open Quantum Materials Database"}, "ground_state": {"method": "r²SCAN", "program": "our DFT code", "energy_above_hull_meV_per_atom": 62, "magnetic_order": "none"}, "run_times": {"this_property": ["Our DFT code, r²SCAN single point with Bader charges (9 atoms, 540 k-points): 52 s on 4 vCPUs (AMD EPYC)."]}}